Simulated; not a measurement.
{"formula": "La8Ag2Ga", "space_group": "C2/m", "property": "electric field gradients and quadrupole couplings", "method": {"name": "r²SCAN", "program": "dft", "known_error": "In our tests on 74 crystals, 83 quadrupole couplings of various elements lay typically 10% from the measured ones, and within 25% four times in five, though small ones can be far off."}, "notes": ["The gradients are for atoms at rest. Vzz is the tensor's principal value of largest size. A coupling is the size of eQVzz/h, for the isotope's tabulated quadrupole moment Q (Stone, IAEA, INDC(NDS)-0833, 2021). A site's number counts its element's sites in the structure's order."], "caution": "Some of these results are doubtful; see the notes after them.", "structure": {"cell": {"a": 19.037, "b": 5.278, "c": 7.428, "beta": 110.75}, "sites": [["La", "4i", 0.0859, 0, 0.4628], ["La", "4i", 0.1698, 0, 0.9937], ["La", "4i", 0.3058, 0, 0.6708], ["La", "4i", 0.4809, 0, 0.2245], ["Ag", "4i", 0.3273, 0, 0.2804], ["Ga", "2a", 0, 0, 0]], "relaxed_in": "r²SCAN", "starting_structure": "a calculated one from the Alexandria database"}, "values": {"sites": {"La1": {"Vzz_1e21_V_per_m2": -7.54, "asymmetry": 0.25, "isotope": "139La", "quadrupole_coupling_size_MHz": 37.5, "highest_NQR_line_MHz": 7.99}, "La2": {"Vzz_1e21_V_per_m2": -9.85, "asymmetry": 0.21, "isotope": "139La", "quadrupole_coupling_size_MHz": 49.1, "highest_NQR_line_MHz": 10.5}, "La3": {"Vzz_1e21_V_per_m2": 6.74, "asymmetry": 0.94, "isotope": "139La", "quadrupole_coupling_size_MHz": 33.6, "highest_NQR_line_MHz": 6.51}, "La4": {"Vzz_1e21_V_per_m2": -9.34, "asymmetry": 0.5, "isotope": "139La", "quadrupole_coupling_size_MHz": 46.5, "highest_NQR_line_MHz": 9.72}, "Ag": {"Vzz_1e21_V_per_m2": 7.25, "asymmetry": 0.88}, "Ga": {"Vzz_1e21_V_per_m2": -4.3, "asymmetry": 0.76, "Vzz_axis": "at 55° to its shortest bond (to La)", "isotope": "69Ga", "quadrupole_coupling_size_MHz": 17.8, "highest_NQR_line_MHz": 9.7}}}, "ground_state": {"method": "r²SCAN", "program": "dft", "energy_above_hull_meV_per_atom": 20, "magnetic_order": "none"}, "notes_on_the_results": {"notes": ["By Löwdin's projections, Ga's p orbital along the axis of Vzz holds 0.82 electrons, and the two across it 0.76 each on average. These counts move charge from anions to cations, so they compare only between sites with like neighbours, and to about 0.03 electron. In our tests an imbalance of under 0.2 electron followed the gradient poorly.", "At La1, La2, La3, La4 and Ag, a coarser mesh of k-points may change the gradient by up to a quarter, or by 0.04 × 10²¹ V/m² where it is small.", "Where the asymmetry is near 1, Vzz's sign and axis say little."]}, "run_times": {"this_property": ["r²SCAN single point with electric field gradients, 2 runs (11 atoms): 18 s (315 k-points) and 37 s (576 k-points) on 16 vCPUs (AMD EPYC).", "r²SCAN single point (11 atoms, 315 k-points): 32 s on 16 vCPUs (AMD EPYC).", "Together these used 23 vCPU-minutes."]}}